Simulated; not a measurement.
{"formula": "Ca3GeO4Cl2", "space_group": "Pnma", "property": "spin–orbit splittings at the band edges", "method": {"name": "r²SCAN with spin–orbit coupling", "program": "dft", "known_error": "In our tests on 11 semiconductors with no atom heavier than tellurium, r²SCAN's split-off energies were typically 5% under the measured ones (in Carrier and Wei, arXiv:cond-mat/0403409), while its gaps are usually too narrow, and its spin splittings have had only one test against measurement (Sakano et al., arXiv:1205.3005)."}, "notes": ["The bands, and so the gap, were made self-consistent with spin–orbit coupling, with no atom moved.", "The crystal has an inversion, which with time reversal keeps every level twofold, so no band's spins are split.", "The remaining notes are on the crystal's structure and ground state.", "The gap in r²SCAN is typically 20 to 30% too narrow, by our tests."], "structure": {"cell": {"a": 11.614, "b": 10.354, "c": 5.721}, "sites": [["Ca", "4c", 0.0395, 0.25, 0.1006], ["Ca", "8d", 0.165, 0.5807, 0.3831], ["Ge", "4c", 0.2781, 0.25, 0.3216], ["O", "4c", 0.3353, 0.25, 0.6046], ["O", "4c", 0.3973, 0.25, 0.1275], ["O", "8d", 0.1963, 0.1177, 0.222], ["Cl", "8d", 0.0713, 0.0676, 0.7474]], "relaxed_in": "r²SCAN", "starting_structure": "a measured one from the Crystallography Open Database"}, "values": {"r²SCAN_gap_without_the_coupling_eV": 5.02, "r²SCAN_gap_with_the_coupling_eV": 5.02, "valence_top_at": "Γ", "conduction_bottom_at": "Γ", "valence_spin_splitting_meV": 0, "valence_spin_splitting_coefficient_α_eV_Å": 0, "conduction_spin_splitting_meV": 0, "conduction_spin_splitting_coefficient_α_eV_Å": 0}, "ground_state": {"method": "r²SCAN", "program": "dft", "energy_above_hull_meV_per_atom": 4, "magnetic_order": "none"}, "notes_on_the_results": {"notes": ["Without the coupling, neither edge is a threefold level that lies clear of the other bands, so no split-off energy is given."]}, "run_times": {"this_property": ["r²SCAN+SOC single point with band energies (40 atoms, 16 k-points, with a search for the band edges over many further k-points): 54 s on 16 vCPUs (AMD EPYC)."]}}